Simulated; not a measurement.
{"formula": "TbNi2B2C", "space_group": "I4/mmm", "property": "plasma frequency and Fermi velocity", "method": {"name": "r²SCAN", "program": "Our DFT code and BoltzTraP2 26.3.1", "known_error": "In our tests on 28 metals, its plasma frequencies missed the measured ones by 13% in the median and were mostly too high, most of all in the magnets Fe and FeSn, at 1.7 and 2.6 times the measured."}, "notes": ["BoltzTraP2 interpolated the bands from 712 irreducible k-points. The sums over the Fermi surface are at 300 K, without spin–orbit coupling. The plasma frequency is Drude's, unscreened. All electrons are taken to have one mean free path λ, which isn't calculated. Correlations that make electrons heavier are left out.", "The remaining notes are on the crystal's structure and ground state.", "Tb is calculated as trivalent, with its 4f electrons held in the core, so their moment and levels are left out. Its PAW file is pslibrary's, regenerated with an added f projector that was set by agreement with VASP."], "values": {"plasma_frequency_eV": 4.74, "rms_fermi_velocity_1e5_m_per_s": 4.2, "resistivity_times_mean_free_path_1e-16_ohm_m2": 10.2, "lowest_plasma_frequency_eV": 4.17, "highest_plasma_frequency_eV": 5.01, "resistivity_times_mean_free_path_along_best_axis_1e-16_ohm_m2": 9.22, "resistivity_times_mean_free_path_along_worst_axis_1e-16_ohm_m2": 13.1}, "structure": {"cell": {"a": 3.54, "c": 10.314}, "sites": [["Tb", "2a", 0, 0, 0], ["Ni", "4d", 0, 0.5, 0.25], ["B", "4e", 0, 0, 0.3554], ["C", "2b", 0, 0, 0.5]], "relaxed_in": "r²SCAN", "starting_structure": "a measured one from the Crystallography Open Database"}, "ground_state": {"method": "r²SCAN", "program": "our DFT code", "energy_above_hull_meV_per_atom": 0, "magnetic_order_without_4f_moments": "none"}, "notes_on_the_results": {"notes": ["The plasma frequency is 5.01 eV in the ab plane and 4.17 along c, with a root mean square of 4.74. On their own k-mesh, these sums have 0.53 states per eV and atom at the Fermi level.", "The resistivity times λ is 9.22 × 10⁻¹⁶ Ω m² in the ab plane and 13.1 along c, with a harmonic mean of 10.2."]}, "run_times": {"this_property": ["Our DFT code, r²SCAN single point with band energies, 4 runs (6 atoms, 800 k-points): from 7 s (bands at 108 k-points) to 9 s (bands at 320 k-points) on 4 vCPUs (AMD EPYC), summing to 32 s.", "Our DFT code, r²SCAN single point with band energies (6 atoms, 800 k-points, bands at 712 k-points): 8 s on 16 vCPUs (AMD EPYC).", "BoltzTraP2, band interpolation and Boltzmann transport, 3 runs (6 atoms, 4 bands): from 8 s (108 irreducible k-points) to 12 s (712 irreducible k-points) on 4 vCPUs (AMD EPYC), summing to 29 s.", "Together these used 6.2 vCPU-minutes."]}}